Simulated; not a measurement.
{"formula": "BaLaAgSe3", "space_group": "Cmcm", "property": "Seebeck coefficient against doping and temperature", "of": {"carriers": "electrons"}, "method": {"name": "Boltzmann equation at a constant relaxation time, on r²SCAN's bands with spin–orbit coupling and without rVV10", "program": "The DFT code and BoltzTraP2 26.3.1", "known_error": "In our only tests with gaps over 1 eV in r²SCAN, on three oxides and TiCoSb, whose gaps reach 2.2 eV, it fell short of all 14 measured coefficients, typically by a third. Our checks add no k-points between the lines that a note describes, so a value can occasionally be off by several times what they show, above all where many bands cross near an edge, as in a supercell."}, "notes": ["Each mass is that of one parabolic band with as many electrons and the same conductivity or Seebeck coefficient.", "The values without an axis are for grains of all orientations side by side.", "While one sign of carrier conducts, the coefficient depends on how the relaxation time changes with energy, and not on its length. The second set of values has scattering in proportion to the density of states, which in doped crystals missed measurements by more, nearly always falling short, and sometimes had the wrong sign.", "The highest power factor is sought among the dopings of 10¹⁷ to 10²¹ per cm³ that give the coefficient the carriers' own sign, and leave the Fermi level within 0.5 eV of the gap.", "Doping only moves the Fermi level in the static crystal's bands, which is crude at 10²¹ per cm³. Phonon drag and polarons are left out, and whether the crystal can be so doped or so heated isn't calculated.", "The remaining notes are on the crystal's structure and ground state.", "r²SCAN+rVV10 puts Cu's and Ag's filled d levels too high, so such a compound's gap is typically 0.6 to 1.1 eV too narrow, and can close."], "structure": {"cell": {"a": 4.375, "b": 14.167, "c": 11.079}, "sites": [["Ag", "4c", 0, 0.4714, 0.25], ["Ba", "4c", 0, 0.7497, 0.25], ["La", "4a", 0, 0, 0], ["Se", "4c", 0, 0.0813, 0.25], ["Se", "8f", 0, 0.3591, 0.0605]], "relaxed_in": "r²SCAN+rVV10", "starting_structure": "a calculated one from the Alexandria database"}, "values": {"net_doping_per_cm3": [1e+18, 1e+19, 1e+20, 1e+21], "seebeck_coefficient_microvolt_per_K": {"300 K": [-469, -274, -107, -26], "600 K": [-561, -364, -178, -51], "900 K": [-615, -417, -226, -71]}, "seebeck_coefficient_with_scattering_by_density_of_states_microvolt_per_K": {"300 K": [-424, -231, -74, -8], "600 K": [-511, -315, -134, -20], "900 K": [-562, -364, -175, -33]}, "seebeck_coefficient_by_axis_microvolt_per_K": {"a": {"300 K": [-470, -276, -108, -29], "600 K": [-564, -366, -181, -57], "900 K": [-619, -422, -231, -80]}, "b": {"300 K": [-472, -277, -109, -20], "600 K": [-563, -366, -179, -38], "900 K": [-613, -415, -222, -55]}, "c": {"300 K": [-463, -268, -101, -26], "600 K": [-552, -355, -170, -48], "900 K": [-605, -407, -216, -65]}}, "conductivity_over_relaxation_time_1e18_per_ohm_m_s": {"300 K": [0.036, 0.36, 3.5, 30], "600 K": [0.035, 0.35, 3.5, 30], "900 K": [0.034, 0.34, 3.3, 28]}, "conductivity_over_relaxation_time_by_axis_1e18_per_ohm_m_s": {"a": {"300 K": [0.055, 0.55, 5.5, 50], "600 K": [0.054, 0.54, 5.4, 50], "900 K": [0.053, 0.53, 5.3, 48]}, "b": {"300 K": [0.028, 0.28, 2.8, 24], "600 K": [0.028, 0.28, 2.8, 22], "900 K": [0.027, 0.27, 2.7, 21]}, "c": {"300 K": [0.025, 0.25, 2.3, 17], "600 K": [0.023, 0.23, 2.2, 17], "900 K": [0.021, 0.21, 2.0, 16]}}, "undoped_seebeck_coefficient_microvolt_per_K": {"900 K": -278}, "undoped_seebeck_coefficient_with_scattering_by_density_of_states_microvolt_per_K": {"900 K": -617}, "undoped_seebeck_coefficient_by_axis_microvolt_per_K": {"a": {"900 K": -428}, "b": {"900 K": -117}, "c": {"900 K": -172}}, "undoped_conductivity_over_relaxation_time_1e18_per_ohm_m_s": {"900 K": 6.9e-05}, "undoped_conductivity_over_relaxation_time_by_axis_1e18_per_ohm_m_s": {"a": {"900 K": 9.9e-05}, "b": {"900 K": 6.1e-05}, "c": {"900 K": 4.6e-05}}, "undoped_carriers_of_each_sign_per_cm3": {"900 K": 1300000000000000.0}, "fermi_level_above_the_conduction_band_bottom_eV": {"300 K": [-0.07, -0.01, 0.09, 0.39], "600 K": [-0.21, -0.08, 0.06, 0.39], "900 K": [-0.36, -0.18, 0.02, 0.37]}, "conductivity_mass_in_electron_masses": {"300 K": [0.78, 0.79, 0.8, 0.93], "600 K": [0.8, 0.81, 0.82, 0.95], "900 K": [0.83, 0.83, 0.84, 0.99]}, "seebeck_mass_in_electron_masses": {"300 K": [0.83, 0.83, 0.84, 0.88], "600 K": [0.84, 0.84, 0.85, 0.85], "900 K": [0.85, 0.85, 0.86, 0.82]}, "highest_power_factor_over_relaxation_time_1e10_W_per_m_K2_s": {"300 K": 4.1, "600 K": 12, "900 K": 20}, "doping_at_that_power_factor_per_cm3": {"300 K": 7e+19, "600 K": 2e+20, "900 K": 3e+20}, "seebeck_coefficient_at_that_power_factor_microvolt_per_K": {"300 K": -128, "600 K": -131, "900 K": -143}, "gap_of_these_bands_eV": 1.81}, "ground_state": {"method": "r²SCAN+rVV10", "program": "dft", "energy_above_hull_meV_per_atom": 0, "magnetic_order": "none"}, "notes_on_the_results": {"notes": ["The bands have a gap of 1.81 eV, against a gap of 1.89 eV without spin–orbit coupling. r²SCAN puts empty f bands too low and filled ones too high, so these results would be unreliable if the narrow f bands of La lay near a band edge, which this calculation doesn't tell.", "Within 0.3 eV of their bottom, the conduction bands have minima at the zone-boundary point k = (0, 1, 0) (one valley). Here k is in the reciprocal axes of the conventional cell. Valleys with a barrier of under 15 meV between them count as one. Where two bands cross, the interpolation can make the crossing look like a valley.", "The sums count the calculated bands' states within 1.2 eV of the band edges, with BoltzTraP2's limit on the Fermi function's argument (fd._FD_XMAX) set to 60. For the second set, our script finds the mean squared velocity at each energy in bins of 0.005 meV, on up to eight randomly shifted k-meshes.", "BoltzTraP2 interpolated the bands from 468 k-points that symmetry leaves distinct, and misses further points near the edges by about 2 meV. The crystal's lattice planes lie up to 11.1 Å apart, so each k-point near a band edge was put on a line of 16 across the zone, at right angles to those planes. As a check, the sums were repeated with lines of half as many, and with a Fourier series that is smoother from one line to the next, each time with other random shifts. That changes the given tables of Seebeck coefficients and conductivities by 5% or less, with a coefficient's size taken as at least 86 μV/K and at most 500.", "The undoped values hang on the gap, and the coefficient above all on the assumption that electrons and holes have the same relaxation time. At 900 K they hold only for a perfect crystal, since a real one's defects can outnumber so few carriers. At 300 and 600 K so few carriers cross the gap that they aren't given."]}, "run_times": {"this_property": ["r²SCAN single point, 2 runs (12 atoms): 9 s (24 k-points) and 11 s (108 k-points) on 4 vCPUs (AMD EPYC).", "r²SCAN single point with band energies, 3 runs (12 atoms, 24 k-points): from 7 s (bands at 8 k-points) to 17 s (bands at 53 k-points) on 4 vCPUs (AMD EPYC), summing to 35 s.", "r²SCAN+SOC single point with band energies, 3 runs (12 atoms, 24 k-points): from 20 s (bands at 30 k-points) to 87 s (bands at 95 k-points) on 16 vCPUs, summing to 2.2 min.", "r²SCAN+SOC single point with band energies, 2 runs (12 atoms, 24 k-points): 2.9 min (bands at 180 k-points) and 3.4 min (bands at 179 k-points) on 16 vCPUs (Intel Xeon).", "BoltzTraP2, band interpolation and Boltzmann transport, 3 runs (12 atoms, 12 bands): from 11 s (252 irreducible k-points) to 13 s (468 irreducible k-points) on 4 vCPUs (Intel Xeon), summing to 35 s.", "BoltzTraP2, band interpolation and search for valleys (12 atoms, 12 bands, 115 irreducible k-points): 3 s on 4 vCPUs (AMD EPYC).", "Together these used 2.4 vCPU-hours."]}}